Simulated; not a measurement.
{"formula": "Tb2Ru2O7", "space_group": "Fd-3m", "property": "relaxed structure and formation energy", "method": {"name": "r²SCAN", "program": "our DFT code", "known_error": "On compounds of trivalent lanthanides with 4f in the core in our tests, it missed measured volumes by 1.5% and five formation enthalpies by 0.1 eV per atom on average. Its competing phases and elements may have used one too. Put on one zero, their energies agreed within 0.13 meV per atom in nine of ten, but about one magnetic run in fifty ended in another state."}, "notes": ["A learned potential took the relaxation's first steps, and DFT finished it. No distortion of lower symmetry was looked for, except any that an order of spins or orbitals brings, so the crystal may be unstable against one.", "The hull is built from a list of measured and predicted phases of these elements, in the same method. Most of those were relaxed by a learned potential and then loosely by DFT, which in a few left the potential's cell as it was.", "A label such as O1 counts that element's sites, in the structure's order.", "The formation energy is relative to hcp Tb (taken without spin, though weak 5d moments would lower that metal by about 20 meV per atom in r²SCAN with 4f frozen), hcp Ru and O₂ molecules.", "Our list of phases has no other structure of this formula, so none was compared.", "Tb is calculated as trivalent, with its 4f electrons held in the core, so their moment and levels are left out. Its PAW file is pslibrary's, regenerated with an added f projector that was set by agreement with VASP.", "Holding 4f in the core leaves false steps in formation energy from one lanthanide to the next. In our tests against measurement, and relative to La₂O₃, the sesquioxides in plain r²SCAN are bound too weakly by 0.4 eV for each Pr, 0.25 for Nd and 0.1 for Sm, and too strongly by up to 0.1 for Tb to Er and 0.2 for Tm. Gd's and Lu's, with 4f in the valence, are 0.15 and 0.2 too weak on that scale. The steps are smaller in alloys. The energy above the hull mostly cancels these steps. A frozen 4f shell overstates the lanthanides' contraction. In our r²SCAN tests against measured cells, insulators' volumes were typically 2% too large with Pr or Nd and 1 to 2% too small with Dy to Tm, against 0.5% too large with Y, La or Lu. Tb's filled 4f level can really lie above the anions' bands, and narrow the gap greatly. Tb₂O₃'s measured optical gap is 3.8 eV (quoted by Gillen et al., arXiv:1208.0503), while in our test HSE06 gave 5.1 with Tb's 4f shell frozen.", "Its gap is called direct or indirect in the zone of the magnetic cell, which is twice as large as the crystal's primitive cell and folds its bands.", "The calculation leaves out spin–orbit coupling, which is strong on Ru, and can change or remove the moments, and with them the order and any gap.", "r²SCAN can choose the wrong magnetic order, or give one to a crystal that really has none."], "caution": "Some of these results are doubtful; see the notes after them.", "values": {"formation_energy_eV_per_atom": -2.464, "energy_above_hull_meV_per_atom": 0, "band_gap_eV": 0.13, "gap_is_direct": false, "least_direct_gap_eV": 0.34, "density_g_per_cm3": 7.97, "volume_Å3_per_atom": 11.96, "magnetic_order_without_4f_moments": "antiferromagnetic", "kind_of_order_is_decided_in_this_method": false, "net_moment_without_4f_moments_μB_per_formula_unit": 0.0, "dimensions_of_bonding": 3, "is_polar": false, "nearest_neighbours_Å": {"Ru–O": 2.0, "Tb–O": 2.2}, "neighbours": {"Tb": "8 O (2 at 2.20 and 6 at 2.45 Å)", "Ru": "6 O at 2.00 Å [RuO₆ octahedron, angles 81 to 99°]", "O1": "4 Tb at 2.20 Å", "O2": "2 Ru at 2.00 Å (128° apart) and 2 Tb at 2.45 Å"}, "shortest_distances_of_other_pairs_Å": {"Tb–Tb": 3.6, "Tb–Ru": 3.6, "Ru–Ru": 3.6}, "lowest_mixture_of_other_formulas": [{"formula": "Tb5Ru2O12", "space_group": "C2/m", "share_of_atoms": 0.691, "formation_energy_eV_per_atom": -3.024, "structure_is_from": "the Materials Project"}, {"formula": "RuO2", "space_group": "P4_2/mnm", "share_of_atoms": 0.3, "formation_energy_eV_per_atom": -1.193, "structure_is_from": "the Materials Project"}, {"formula": "Ru", "share_of_atoms": 0.009}], "energy_above_that_mixture_meV_per_atom": -17}, "structure": {"origin_choice": 2, "cell": {"a": 10.173}, "sites": [["Tb", "16c", 0, 0, 0], ["Ru", "16d", 0.5, 0.5, 0.5], ["O", "8a", 0.125, 0.125, 0.125], ["O", "48f", 0.4143, 0.125, 0.125]], "relaxed_in": "r²SCAN", "before_relaxation": {"source": "a calculated one from the Materials Project", "space_group": "Fd-3m", "origin_choice": 2, "cell": {"a": 10.18}, "sites": [["Tb", "16c", 0, 0, 0], ["Ru", "16d", 0.5, 0.5, 0.5], ["O", "8a", 0.125, 0.125, 0.125], ["O", "48f", 0.4134, 0.125, 0.125]]}}, "notes_on_the_results": {"notes": ["Through its 8 O, Tb shares edges with 6 Tb and 6 Ru. Through its 6 O, Ru shares edges with 6 Tb, and corners with 6 Ru (Ru–O–Ru 128°).", "The relaxed crystal is itself among the listed phases, one from the Materials Project, and the Materials Project or the COD lists a sample in its space group.", "The magnetic order is undecided, since the states that were compared may fill their orbitals differently.", "In its magnetic order, a distortion shifts atoms by up to 0.02 Å, which is averaged out in the structure that is given.", "Without a U, the gap in r²SCAN of a compound with moments on an open d shell can be several times too narrow."]}, "run_times": {"relaxation_and_ground_state": ["The learned potential PET-OMat, first guess at the structure, which DFT may not use (22 atoms): 10 s on 4 vCPUs (Intel Xeon).", "Our DFT code, r²SCAN single point, 4 runs (22 atoms): from 7 s (5×5×5 k-mesh, light settings) to 19 s (4×4×4 k-mesh, spin-polarised) on 4 vCPUs (AMD EPYC), summing to 54 s.", "Our DFT code, r²SCAN single point, 10 runs (spin-polarised): from 8 s (22 atoms, 5×5×5 k-mesh, light settings) to 56 s (44 atoms, 245 k-points) on 16 vCPUs, summing to 5.0 min.", "Our DFT code, r²SCAN relaxation, 3 runs (spin-polarised): from 17 s (22 atoms, 6×6×6 k-mesh, 5 steps) to 1.9 min (44 atoms, 72 k-points, 6 steps) on 16 vCPUs (AMD EPYC), summing to 2.7 min.", "Our DFT code, r²SCAN single point with band energies, 2 runs (44 atoms, 72 k-points, spin-polarised): 36 s (bands at 8 k-points) and 1.8 min (bands at 48 k-points) on 16 vCPUs (AMD EPYC).", "Together these used 2.8 vCPU-hours."]}}